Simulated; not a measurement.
{"formula": "SrRhF6", "space_group": "P-1", "property": "lattice thermal conductivity", "of": {"temperature_K": 600}, "method": {"name": "the phonons' Boltzmann equation with three-phonon, four-phonon and isotope scattering but none by spins, and wave-like tunnelling between branches, on forces from r²SCAN", "program": "The DFT code, phono3py 4.13 and FourPhonon 1.3, with our own scripts for the force constants", "known_error": "In our tests near 300 K, some in PBEsol, crystals that were too anharmonic for this method or had imaginary modes came out at 0.3 to 4 times the measured value."}, "notes": ["The crystal is taken as perfectly ordered, and any mixing of its elements on one kind of site, as in a solid solution, would usually lower the conductivity, and greatly if their masses differ widely.", "The forces are those of the ferromagnetic state that was calculated, at 0 K. Heat that the spins carry is left out, and so is their scattering of phonons. That scattering would lower the lattice's part, above all where the spins are disordered. In our test at 300 K, MnF₂, MnO and MnTe, and NiO and Fe₂O₃ with a U, came out at 0.7 to 1.4 times their measured conductivities, but Cr₂O₃ at 3.4 times.", "Wavevectors q are in the reciprocal axes of the conventional cell.", "The remaining notes are on the crystal's structure and ground state.", "r²SCAN can choose the wrong magnetic order, or give one to a crystal that really has none."], "caution": "Some of these results are doubtful; see the notes after them.", "values": {"conductivity_W_per_m_K": null}, "structure": {"cell": {"a": 4.606, "b": 4.765, "c": 4.798, "alpha": 97.97, "beta": 97.88, "gamma": 98.38}, "sites": [["Sr", "1a", 0, 0, 0], ["Rh", "1h", 0.5, 0.5, 0.5], ["F", "2i", 0.1606, 0.5636, 0.2594], ["F", "2i", 0.2593, 0.1648, 0.5657], ["F", "2i", 0.4377, 0.7481, 0.8381]], "relaxed_in": "r²SCAN", "starting_structure": "a calculated one from the Materials Project"}, "ground_state": {"method": "r²SCAN", "program": "dft", "energy_above_hull_meV_per_atom": 0, "magnetic_order": "ferromagnetic", "kind_of_order_is_decided_in_this_method": false}, "notes_on_the_results": {"notes": ["The conductivity isn't settled, since at 600 K the calculated widths of its phonons are on average 10.1% of their frequencies, and we trust this perturbation theory only up to 8%. The fitted force constants give no imaginary phonon.", "The solution itself came to 1.17 W/(m K), as a mean over directions. That and the figures below may be far off, and count as no values. In our tests, crystals that were too anharmonic mostly came out at 0.4 to 0.9 times their measured conductivities, but CuI at 4 times. The force constants were fitted to the forces in 46 randomly displaced supercells, with Born charges found by perturbation theory with PBEsol+U, on the crystal as relaxed in that, with a U of 3.5 eV on Rh.", "By direction, the solution came to 1.20 W/(m K) along a, 1.13 along b and 1.07 along c, and its principal values are 0.96, 1.14 and 1.40. The lowest lies 41° from c.", "The heat capacity is 3.09 MJ/(m³ K). In displacements as large as classical thermal motion's, the cubic forces are 25% of the harmonic ones. The strongest bonds set that figure, which says little of a loosely held atom. Over all the modes, most of which carry little heat, the phonons' widths are on average 10.1% of their frequencies. Four-phonon collisions make 24% of the scattering of those that carry the heat.", "Half of the heat is carried by phonons below 73 cm⁻¹, and nine tenths below 491, in a spectrum that reaches 659 and whose widest gap runs from 351 to 433. Half is carried by free paths of over 1.6 nm, in modes that hold 3.3% of the heat capacity. Half is carried by phonons that are faster than 2.1 km/s, and half by those that live longer than 0.76 ps. These medians follow whichever modes still carry the heat, so more scattering can raise them.", "By frequency, in steps of 100 cm⁻¹ from zero, the shares of the heat are 64, 14, 8, 1, 3 and 6%, with 4% above 600. By branch, counted from the lowest at each wavevector, the first 6 carry 15, 21, 22, 6, 4 and 3%, and the other 18 together 28%.", "These are the 8 modes with the largest shares of the heat on this mesh of 1,331 wavevectors, each with its number of equivalent wavevectors, its frequency, speed and lifetime, and their joint share: branch 3 at q = (0, 1/11, 0), ×2, 28 cm⁻¹, 4.4 km/s, 6.7 ps, 2.0%; branch 3 at q = (1/11, 0, 0), ×2, 29 cm⁻¹, 4.6 km/s, 5.7 ps, 1.9%; branch 3 at q = (0, 0, 1/11), ×2, 25 cm⁻¹, 4.2 km/s, 5.3 ps, 1.4%; branch 2 at q = (1/11, 0, 0), ×2, 20 cm⁻¹, 3.3 km/s, 5.2 ps, 0.9%; branch 2 at q = (0, 0, 1/11), ×2, 18 cm⁻¹, 2.8 km/s, 5.7 ps, 0.7%; branch 3 at q = (1/11, 0, −1/11), ×2, 36 cm⁻¹, 4.1 km/s, 2.6 ps, 0.7%; branch 3 at q = (1/11, −1/11, 0), ×2, 36 cm⁻¹, 4.2 km/s, 2.5 ps, 0.7%; branch 2 at q = (1/11, −1/11, 0), ×2, 18 cm⁻¹, 2.3 km/s, 8.0 ps, 0.6%. The modes nearest Γ also stand for the longer waves that the mesh misses, so their shares, and those of the lowest frequencies, depend on the mesh. The four-phonon rates are sampled at random, so the lifetime and share of a mode that is scattered mostly that way can be far off.", "It would be 25% higher without four-phonon scattering, the same with one isotope of each element, and the same by relaxation times, which treat every collision as resisting the flow. Tunnelling between modes gives 38% of it, or 0.45 W/(m K), which is left out of the shares of the heat above. Our own correction for the longest sound waves, which phono3py's mesh samples poorly, gives 5% of the conductivity. In grains of 100 nm, whose walls scatter every phonon, it is 1.13 W/(m K), or 97% as much. Of the heat in those grains, tunnelling aside, half is carried below 77 cm⁻¹ and nine tenths below 505, and the lowest three branches carry 57%. With the bulk crystal's tunnelling, the conductivity within such a grain is 1.17 W/(m K) along a, 1.09 along b and 1.05 along c. Tunnelling isn't calculated again for the mean values without four-phonon scattering, with one isotope of each element and in grains, but is held at 0.45 W/(m K).", "By the fitted force constants, the lowest optical mode at Γ is 82 cm⁻¹, with 71% of its kinetic energy on Sr, 16% on F and 13% on Rh; and the lowest mode of the waves that double the cell, at q = (1/2, 0, 0), is 63 cm⁻¹, with 89% of its kinetic energy on Sr and 11% on F.", "At 600 K its phonons are strongly damped. Heat then also shifts their frequencies, which is left out, and can change the value by a third or more.", "A separate calculation of its harmonic spectrum, by frozen waves, found no imaginary mode at its own wavevectors.", "The remaining notes are on the crystal's structure and ground state.", "The crystal's relaxation began in space group R-3m with 8 atoms in the primitive cell, and didn't keep that symmetry.", "The magnetic order is undecided, since an order that lay near or below parallel spins in rougher runs has no final run on this structure.", "Without a U, the gap in r²SCAN of a compound with moments on an open d shell can be several times too narrow.", "The ground state leaves out spin–orbit coupling, which is strong on Rh, and can change or remove the moments, and with them the order and any gap."]}, "run_times": {"this_property": ["Drawing of randomly displaced supercells: 3 s on 4 vCPUs (AMD EPYC).", "r²SCAN single point, 35 runs (spin-polarised): from 2.6 min (96 atoms, 18 k-points) to 22 min (128 atoms, 18 k-points) on 16 vCPUs, summing to 4.8 h.", "r²SCAN single point (160 atoms, 32 k-points, spin-polarised): 14 min on 32 vCPUs (AMD EPYC).", "r²SCAN single point, 14 runs (spin-polarised): from 7 s (96 atoms, 18 k-points) to 40 s (160 atoms, 32 k-points) on one H100 GPU, summing to 3.2 min.", "PBEsol+U single point (32 atoms, 30 k-points, spin-polarised): 10 s on 16 vCPUs (AMD EPYC).", "PBEsol+U single point, 3 runs (spin-polarised): from 20 s (8 atoms, 420 k-points) to 3.4 min (32 atoms, 112 k-points) on 4 vCPUs (Intel Xeon), summing to 4.8 min.", "PBEsol+U search for the lowest filling of the orbitals (32 atoms, 8 k-points, spin-polarised, light settings): 6.7 min on 4 vCPUs (Intel Xeon Platinum 8259CL).", "PBEsol+U relaxation (32 atoms, 30 k-points, spin-polarised, 8 steps): 55 s on 4 vCPUs (AMD EPYC 9R45).", "PBEsol+U single point with band energies (8 atoms, 420 k-points, bands at 344 k-points, spin-polarised): 26 s on 4 vCPUs (AMD EPYC).", "PBEsol+U single point with band energies, 2 runs (8 atoms, 420 k-points, spin-polarised): 14 s (bands at 15 k-points) and 30 s (bands at 39 k-points) on 16 vCPUs (Intel Xeon).", "PBEsol+U DFPT permittivity and Born charges with their ground state (8 atoms, 250 k-points, spin-polarised): 4.3 min on 4 vCPUs (AMD EPYC 9R45).", "phono3py and FourPhonon, phonon Boltzmann transport with three-phonon scattering and randomly sampled four-phonon processes, after a fit of force constants to given forces (8 atoms, 1,331 three-phonon q-points): 8.4 min on 16 vCPUs (AMD EPYC).", "Together these used 88 vCPU-hours and 3.2 min of an H100."]}}